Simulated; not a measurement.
{"formula": "Na2Al2Si3O10", "space_group": "C2", "property": "dielectric response", "method": {"name": "r²SCAN perturbation theory, at 0 K", "program": "dft", "known_error": "In our tests against measurements, in r²SCAN, electronic permittivities of main-group and closed-shell compounds were typically 4% too high (65 crystals), and static ones under 20 were 4% off (85, mostly measured at room temperature)."}, "notes": ["The indices and the reflectance, at normal incidence, hold well below the gap and above the vibrations, and the polarisability is by Clausius and Mossotti's relation. A single permittivity is a mean over directions, and the single index and the reflectance follow from the mean electronic permittivity. The principal indices are listed lowest first, and the birefringence is their spread.", "Tensors have x along a and y in the plane of a and b, and a Born tensor is that of the atom at its site's listed position, with a row for each direction of the field. An element's sites are numbered in the structure's order.", "The listed frequencies are harmonic, at Γ and transverse, with each degenerate set given once. Stability away from Γ wasn't calculated.", "The static permittivity is for a cell that keeps its shape, so it leaves out any part from a piezoelectric strain.", "The remaining notes are on the crystal's structure and ground state.", "The gap in r²SCAN is typically 20 to 30% too narrow, by our tests."], "caution": "The crystal's structure or ground state is in some doubt; see the notes after the results.", "structure": {"cell": {"a": 15.98, "b": 6.397, "c": 11.483, "beta": 133.7}, "sites": [["Na", "4c", 0.1178, 0, 0.3588], ["Na", "4c", 0.2486, 0.2854, 0.8609], ["Al", "4c", 0.0987, 0.5161, 0.2221], ["Al", "4c", 0.1312, 0.763, 0.7177], ["Si", "2a", 0, 0.9003, 0], ["Si", "2b", 0, 0.1468, 0.5], ["Si", "4c", 0.0943, 0.5193, 0.4637], ["Si", "4c", 0.1264, 0.2734, 0.0223], ["O", "4c", -0.0058, 0.7119, 0.6455], ["O", "4c", 0.0313, 0.2878, 0.4148], ["O", "4c", 0.0449, 0.4479, 0.8873], ["O", "4c", 0.0603, 1.0421, 0.9553], ["O", "4c", 0.1008, 0.7662, 0.1597], ["O", "4c", 0.1146, 1.0166, 0.645], ["O", "4c", 0.1537, 0.3272, 0.1829], ["O", "4c", 0.1585, 0.5529, 0.6486], ["O", "4c", 0.1777, 0.5093, 0.4298], ["O", "4c", 0.249, 0.2538, 0.0709]], "relaxed_in": "r²SCAN", "starting_structure": "a calculated one from the Materials Project"}, "values": {"static_permittivity": 7.56, "electronic_permittivity": 2.39, "ionic_permittivity": 5.17, "refractive_index": 1.55, "principal_refractive_indices": [1.543, 1.545, 1.553], "birefringence": 0.01, "reflectance_below_the_gap": 0.046, "electronic_polarisability_Å3_per_formula_unit": 16.1, "static_permittivity_tensor": [[7.3, 0, -0.33], [0, 8.86, 0], [-0.33, 0, 6.53]], "electronic_permittivity_tensor": [[2.38, 0, 0], [0, 2.41, 0], [0, 0, 2.38]], "born_charges_e": [{"site": "Na1", "mean": 1.16, "tensor": [[1.15, 0.02, -0.03], [0.01, 1.17, -0.01], [-0.06, 0, 1.16]]}, {"site": "Na2", "mean": 1.15, "tensor": [[1.16, 0.02, 0.03], [0, 1.16, -0.01], [0.03, -0.03, 1.14]]}, {"site": "Al1", "mean": 2.6, "tensor": [[2.54, -0.18, -0.39], [0.05, 2.58, 0.09], [-0.2, 0.03, 2.68]]}, {"site": "Al2", "mean": 2.63, "tensor": [[2.56, -0.06, 0.52], [0.17, 2.59, 0.08], [0.26, 0.07, 2.73]]}, {"site": "Si1", "mean": 3.02, "tensor": [[2.75, 0, -0.15], [0, 3.6, 0], [0.24, 0, 2.71]]}, {"site": "Si2", "mean": 3.1, "tensor": [[2.83, 0, -0.05], [0, 3.67, 0], [0.11, 0, 2.78]]}, {"site": "Si3", "mean": 2.97, "tensor": [[3.05, 0.01, -0.2], [0, 2.97, 0.14], [-0.52, -0.11, 2.89]]}, {"site": "Si4", "mean": 2.96, "tensor": [[3.03, 0.07, 0.23], [-0.03, 2.96, 0.02], [0.36, -0.23, 2.88]]}, {"site": "O1", "mean": -1.66, "tensor": [[-1.82, -0.36, -0.23], [-0.42, -1.69, -0.31], [-0.08, -0.28, -1.46]]}, {"site": "O2", "mean": -1.69, "tensor": [[-1.68, -0.62, 0.21], [-0.68, -2.21, 0.01], [0.29, 0.07, -1.19]]}, {"site": "O3", "mean": -1.64, "tensor": [[-1.5, 0.14, -0.16], [0.27, -1.56, 0.5], [-0.29, 0.51, -1.86]]}, {"site": "O4", "mean": -1.68, "tensor": [[-1.67, -0.61, -0.01], [-0.69, -2.21, -0.16], [-0.09, -0.15, -1.16]]}, {"site": "O5", "mean": -1.65, "tensor": [[-1.2, -0.07, 0.03], [-0.08, -2.05, 0.57], [-0.06, 0.44, -1.7]]}, {"site": "O6", "mean": -1.68, "tensor": [[-1.26, 0.13, -0.32], [0.09, -2.07, 0.55], [-0.28, 0.44, -1.7]]}, {"site": "O7", "mean": -1.66, "tensor": [[-1.84, 0.37, 0.31], [0.39, -1.46, -0.27], [0.2, -0.16, -1.67]]}, {"site": "O8", "mean": -1.61, "tensor": [[-1.35, 0.15, 0.1], [0.2, -1.5, -0.37], [0.26, -0.3, -1.98]]}, {"site": "O9", "mean": -1.63, "tensor": [[-2.0, 0.07, 0.35], [0.04, -1.16, -0.02], [0.36, -0.01, -1.74]]}, {"site": "O10", "mean": -1.63, "tensor": [[-1.96, 0.07, -0.34], [0.06, -1.15, 0.04], [-0.36, 0.05, -1.76]]}], "infrared_active_frequencies_cm-1": [80, 83, 88, 94, 99, 105, 106, 120, 126, 134, 136, 139, 144, 146, 148, 150, 150, 162, 165, 172, 175, 179, 186, 191, 212, 216, 219, 232, 245, 246, 252, 263, 269, 290, 293, 305, 311, 312, 314, 328, 338, 347, 357, 360, 375, 380, 383, 412, 415, 416, 423, 428, 438, 445, 468, 470, 478, 497, 500, 545, 552, 579, 612, 616, 623, 629, 651, 660, 671, 684, 691, 721, 731, 738, 740, 752, 769, 777, 791, 907, 912, 923, 929, 956, 961, 962, 975, 991, 992, 999, 1002, 1012, 1013, 1023, 1028, 1030, 1051, 1079, 1104], "permittivity_that_each_adds": [0.36, 0.92, 0.02, 0.06, 0.06, 0.32, 0.11, 0.43, 0.03, 0.28, 0.0, 0.36, 0.01, 0.28, 0.03, 0.08, 0.0, 0.0, 0.03, 0.07, 0.0, 0.01, 0.0, 0.0, 0.0, 0.01, 0.02, 0.0, 0.0, 0.07, 0.04, 0.01, 0.01, 0.0, 0.03, 0.01, 0.03, 0.07, 0.0, 0.03, 0.01, 0.0, 0.01, 0.01, 0.07, 0.02, 0.03, 0.01, 0.04, 0.01, 0.0, 0.13, 0.01, 0.01, 0.01, 0.0, 0.0, 0.02, 0.0, 0.0, 0.0, 0.08, 0.01, 0.05, 0.01, 0.07, 0.0, 0.07, 0.05, 0.01, 0.04, 0.0, 0.02, 0.0, 0.0, 0.02, 0.02, 0.0, 0.0, 0.09, 0.05, 0.02, 0.0, 0.09, 0.01, 0.04, 0.01, 0.01, 0.01, 0.0, 0.02, 0.0, 0.04, 0.01, 0.05, 0.0, 0.06, 0.0, 0.01], "other_optical_frequencies_cm-1": [], "highest_polar_longitudinal_frequency_cm-1": 1134}, "ground_state": {"method": "r²SCAN", "program": "dft", "energy_above_hull_meV_per_atom": 45, "magnetic_order": "none"}, "notes_on_the_results": {"notes": ["Of the 5.17 that the ions add to the mean permittivity, 0.92 comes from the vibration at 83 cm⁻¹ (kinetic energy 62% Na and 26% O) and 0.43 from that at 120 cm⁻¹ (66% Na and 20% O). The lowest vibration that adds 0.1 or more is at 80 cm⁻¹ (85% Na and 11% O), and adds 0.36. The polar vibrations' mean frequency, weighted by what each adds and taken over inverse squares, is 123 cm⁻¹.", "The lowest optical vibration's kinetic energy is 85% Na and 11% O, and the highest one's 62% O and 37% Si.", "The remaining notes are on the crystal's structure and ground state.", "Learned potentials relaxed some other structures of this formula and put them higher, and DFT didn't calculate them, so one may still be lower."]}, "run_times": {"this_property": ["r²SCAN DFPT Γ-point phonons, permittivity and Born charges with their ground state (34 atoms, 24 k-points, further k-points of its own for the field's response): 2.0 min on 16 vCPUs (Intel Xeon)."]}}